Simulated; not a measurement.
{"formula": "PbCo(SO4)2", "space_group": "C2/m", "property": "refractive index and optical absorption", "method": {"name": "r²SCAN+U by independent particles, moved to HSE06's gap, without excitons, local fields, phonons or spin–orbit coupling", "program": "dft", "known_error": "We have no test on magnets, and in our tests on 54 other crystals with direct gaps over 1.2 eV, it missed the refractive index measured below the gap by 3% on average."}, "notes": ["In a magnet one shift for all transitions is crude, and those within an ion's own shell, which colour many such crystals, are missing. If p, d or f levels of Pb form a band edge, spin–orbit coupling mixes them, which can brighten a weak or forbidden transition, though not one that parity forbids, and can shrink the spread between polarisations.", "The onsets share the error of HSE06's gap. In our tests on 44 magnetic insulators of 3d metals, HSE06 missed the measured gap, mostly an edge of absorption, by 0.7 eV on average, and was usually too wide.", "The remaining notes are on the crystal's structure and ground state.", "In our tests on oxides, the gap in r²SCAN with a U missed measured ones by 0.5 eV on average, and was about as often too wide as too narrow.", "r²SCAN+U can choose the wrong magnetic order, or give one to a crystal that really has none."], "structure": {"cell": {"a": 8.149, "b": 5.247, "c": 7.468, "beta": 93.25}, "sites": [["Pb", "2a", 0, 0, 0], ["Co", "2c", 0, 0, 0.5], ["S", "4i", 0.3705, 0, 0.719], ["O", "4i", 0.2459, 0, 0.5723], ["O", "4i", 0.3045, 0, 0.8998], ["O", "8j", 0.0232, 0.2687, 0.2932]], "relaxed_in": "r²SCAN+U (U = 2.3 eV on Co)", "starting_structure": "a calculated one from the Alexandria database"}, "values": {"refractive_index_at_long_wavelengths": 1.75, "electronic_permittivity": 3.06, "refractive_index_at_589_nm": 1.77, "refractive_index_at_589_nm_by_polarisation": {"along a": 1.75, "along b": 1.76, "perpendicular to the ab plane": 1.8}, "birefringence_at_long_wavelengths": 0.041, "birefringence_at_589_nm": 0.043, "abbe_number": 50, "onset_of_direct_absorption_at_1_per_μm_eV": 5.72, "onset_above_band_gap_eV": 0.92, "onset_of_direct_absorption_at_10_per_μm_eV": 6.44, "direct_absorption_at_589_nm_per_μm": 0, "efficiency_of_an_ideal_solar_cell_0.5_μm_thick_by_direct_absorption_percent": 0.0}, "ground_state": {"method": "r²SCAN+U", "program": "dft", "energy_above_hull_meV_per_atom": 10, "magnetic_order": "antiferromagnetic"}, "notes_on_the_results": {"notes": ["Every transition is moved up by 1.20 eV, which makes the least direct gap 4.81 eV, as in HSE06. That is also its band gap, to within 0.02 eV.", "The transition across r²SCAN+U's least direct gap is forbidden or nearly so: its Kane energy 2|p|²/m is under 0.01 eV. The first transition at that point whose mean Kane energy is 1 eV or more lies 2.16 eV higher.", "Direct absorption that is under 1 per μm, but can still matter in a thick piece, begins at the least direct gap of 4.81 eV.", "Some polarisation reaches 1 per μm at 5.31 eV, and at 5.91 eV all of them do, a spread of 0.60 eV. The first polarisation lies nearly perpendicular to the ab plane and the last nearly perpendicular to the bc plane, 74° apart. In between, the strongest absorption falls back to 0.38 per μm, at 5.44 eV.", "Up to 12 eV, the mean ε₂, smoothed by 0.1 eV, has peaks of 2.1 at 7.1 eV, 4.0 at 8.8 eV and 3.8 at 11.7 eV."]}, "run_times": {"this_property": ["HSE06 single point with band energies (24 atoms, 18 k-points, bands at 6 k-points, spin-polarised): 56 s on 16 vCPUs (Intel Xeon).", "r²SCAN+U single point with independent-particle optics (24 atoms, 128 k-points, 171 bands, k·p interpolation between the k-points, spin-polarised): 89 s on 16 vCPUs (AMD EPYC).", "r²SCAN+U single point with independent-particle optics (24 atoms, 128 k-points, 1 k-point for the optics, 51 empty bands, spin-polarised): 1.7 min on 16 vCPUs (Intel Xeon).", "Together these used 66 vCPU-minutes."]}}